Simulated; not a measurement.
{"formula": "CrZn2Al", "space_group": "P4/mmm", "property": "Bader charges", "method": {"name": "r²SCAN, with Bader's analysis of the density", "program": "our DFT code", "known_error": "In our tests on over 100 crystals, our DFT code's and VASP's mean charges of an element differed by 0.01 e in the median, and by about 0.3 e at most, in perchlorates, where our DFT code's match a calculation with all the electrons."}, "notes": ["A Bader charge is not an oxidation state: in a salt it's usually smaller, and in an alloy it also counts how the atoms share the space.", "Our own script averages the atoms' charges, and gives any maximum of the density on a bond between two like atoms of a non-metal or metalloid to those atoms.", "Electrons between the atoms, as in an electride, count as an atom's unless the density has a maximum there.", "The remaining notes are on the crystal's structure and ground state.", "r²SCAN puts the magnetic metals Cr, Fe and Co too low in energy beside many of their compounds, so one that has been made can seem unstable, most of all where that element is among its competing phases.", "r²SCAN can give a metal moments that are too large, or that the real one lacks, and can choose the wrong order."], "values": {"mean_charges_e": {"Cr": 0.35, "Zn": -0.55, "Al": 0.74}, "mean_basin_volumes_Å3": {"Cr": 13.3, "Zn": 15.8, "Al": 11.7}}, "structure": {"cell": {"a": 3.881, "c": 3.761}, "sites": [["Cr", "1a", 0, 0, 0], ["Zn", "2e", 0, 0.5, 0.5], ["Al", "1c", 0.5, 0.5, 0]], "relaxed_in": "r²SCAN", "starting_structure": "a calculated one from the Alexandria database"}, "ground_state": {"method": "r²SCAN", "program": "our DFT code", "energy_above_hull_meV_per_atom": 41, "magnetic_order": "antiferromagnetic"}, "run_times": {"this_property": ["Our DFT code, r²SCAN single point with Bader charges (8 atoms, 1,728 k-points, spin-polarised): 16 s on 16 vCPUs (AMD EPYC)."]}}